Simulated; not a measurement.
{"formula": "Ag5Au6Ga", "space_group": "Cmmm", "property": "relaxed structure and formation energy", "method": {"name": "r²SCAN", "program": "dft", "known_error": "On alloys and other crystals with few anions or none in our tests, it missed measured formation enthalpies by 0.05 eV per atom and volumes by 1.5% on average. Its competing phases and elements may have used any of our builds. Put on one zero, their energies agreed within 0.13 meV per atom in nine of ten, but about one magnetic run in fifty ended in another state."}, "notes": ["A learned potential took the relaxation's first steps, and DFT finished it. No distortion of lower symmetry was looked for, except any that an order of spins or orbitals brings, so the crystal may be unstable against one.", "The values with spin–orbit coupling rest on a further run, with no atom moved. All the others leave it out.", "The hull is built from a list of measured and predicted phases of these elements, in the same method. Most of those were relaxed by a learned potential and then loosely by DFT, which in a few left the potential's cell as it was.", "In our tests the cohesive energies of 22 transition metals missed by 0.4 eV per atom on average, and a compound carries its elements' errors in proportion.", "The states at the Fermi level are averaged over about 0.1 eV.", "A label such as Ag1 counts that element's sites, in the structure's order.", "The formation energy is relative to fcc Ag, fcc Au and α-Ga.", "Our list of phases has no other structure of this formula, so none was compared."], "values": {"formation_energy_eV_per_atom": -0.075, "energy_above_hull_meV_per_atom": 27, "cohesive_energy_eV_per_atom": 3.22, "band_gap_eV": 0.0, "states_at_fermi_level_per_eV_per_atom": 0.3, "unenhanced_sommerfeld_coefficient_mJ_per_K2_per_mol_of_atoms": 0.7, "density_g_per_cm3": 14.36, "volume_Å3_per_atom": 17.25, "magnetic_order": "none", "formation_energy_with_spin_orbit_eV_per_atom": -0.073, "band_gap_with_spin_orbit_eV": 0.0, "states_at_fermi_level_with_spin_orbit_per_eV_per_atom": 0.31, "dimensions_of_bonding": 3, "is_polar": false, "nearest_neighbours_Å": {"Au–Ga": 2.85, "Ag–Au": 2.86, "Ag–Ag": 2.89}, "neighbours": {"Ag1": "4 Ag at 2.89 Å and 8 Au (4 at 2.91 and 4 at 2.94 Å) [cuboctahedron]", "Ag2": "4 Ag (2 at 2.89 and 2 at 2.91 Å) and 8 Au (4 at 2.91, 2 at 2.93 and 2 at 2.94 Å) [cuboctahedron]", "Ag3": "8 Au (2 at 2.86, 4 at 2.89 and 2 at 2.90 Å), 2 Ga at 2.90 Å and 2 Ag at 2.90 Å [cuboctahedron]", "Au1": "2 Ga at 2.85 Å, 6 Ag (2 at 2.86 and 4 at 2.94 Å) and 4 Au at 2.89 Å [cuboctahedron]", "Au2": "1 Ga at 2.88 Å, 7 Ag at 2.89 to 2.93 Å and 4 Au (2 at 2.89 and 2 at 2.92 Å) [cuboctahedron]", "Ga": "8 Au (4 at 2.85 and 4 at 2.88 Å) and 4 Ag at 2.90 Å [cuboctahedron]"}, "lowest_mixture_of_other_formulas": [{"formula": "AgAu", "space_group": "P4/mmm", "share_of_atoms": 0.833, "formation_energy_eV_per_atom": -0.079, "structure_is_by_analogy": true}, {"formula": "AuGa", "space_group": "Pnma", "share_of_atoms": 0.167, "formation_energy_eV_per_atom": -0.219, "structure_is_from": "the Materials Project"}], "energy_above_that_mixture_meV_per_atom": 27}, "structure": {"cell": {"a": 4.09, "b": 12.338, "c": 8.205}, "sites": [["Ag", "2a", 0, 0, 0], ["Ag", "4i", 0, 0.334, 0], ["Ag", "4j", 0, 0.3334, 0.5], ["Au", "4l", 0, 0.5, 0.2573], ["Au", "8n", 0, 0.1657, 0.252], ["Ga", "2d", 0, 0, 0.5]], "relaxed_in": "r²SCAN", "before_relaxation": {"source": "a calculated one from the Alexandria database", "space_group": "P2/m", "cell": {"a": 4.109, "b": 8.24, "c": 6.623, "beta": 107.44}, "sites": [["Ag", "1a", 0, 0, 0], ["Ag", "2m", 0.3349, 0, 0.6695], ["Ag", "2n", 0.3316, 0.5, 0.6651], ["Au", "2j", 0.5, 0.2601, 0], ["Au", "4o", 0.1661, 0.2506, 0.332], ["Ga", "1b", 0, 0.5, 0]]}}, "notes_on_the_results": {"notes": ["The crystal's relaxation began in space group P2/m with 12 atoms in the primitive cell, and ended within 0.03 Å of the higher symmetry of space group Cmmm.", "No lower state came from starting with parallel spins."]}, "run_times": {"relaxation_and_ground_state": ["The learned potential PET-MAD, first guess at the structure, which DFT may not use (12 atoms): 16 s on 4 vCPUs (Intel Xeon).", "r²SCAN single point, 2 runs (12 atoms): 17 s (144 k-points, light settings) and 18 s (48 k-points, spin-polarised) on 4 vCPUs (AMD EPYC).", "r²SCAN single point, 2 runs (12 atoms, 144 k-points, spin-polarised, light settings): 9 to 23 s each on 16 vCPUs.", "r²SCAN relaxation, 2 runs (12 atoms): 34 s (432 k-points, 6 steps) and 35 s (216 k-points, 8 steps) on 16 vCPUs (Intel Xeon).", "r²SCAN single point with band energies (12 atoms, 240 k-points, bands at 172 k-points): 20 s on 16 vCPUs (Intel Xeon).", "r²SCAN single point with density of states (12 atoms, 96 k-points, 768-point k-mesh for the density of states): 9 s on 16 vCPUs (AMD EPYC).", "r²SCAN+SOC single point with density of states (12 atoms, 96 k-points, 768-point k-mesh for the density of states): 41 s on 16 vCPUs (AMD EPYC).", "Together these used 49 vCPU-minutes."]}}